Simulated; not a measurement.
{"formula": "ZrSi", "space_group": "Pnma", "property": "core-level binding energy in X-ray photoemission", "of": {"line": "Zr 3d5/2"}, "method": {"name": "HSE06 without the valence electrons' spin–orbit coupling, with a core electron lifted to the Fermi level on one atom in a supercell of 32 atoms, and the valence electrons relaxed (ΔSCF)", "program": "dft", "known_error": "In our tests without moments, this calculation in HSE06 put 15 measured lines of elements past Ti too low by 0.4 to 2.8 eV, so only differences between one element's crystals should be set against measurements."}, "notes": ["The energies are the calculation's own, with no measured line to set their scale. In the supercell, the DFT code's search for a lower state of the electrons was off. Satellites, vibrations and surfaces are left out."], "values": {"binding_energy_from_the_fermi_level_eV": 178.12, "counted_from": "the Fermi level"}, "structure": {"cell": {"a": 7.006, "b": 3.794, "c": 5.317}, "sites": [["Zr", "4c", 0.1755, 0.25, 0.125], ["Si", "4c", 0.0428, 0.25, 0.637]], "relaxed_in": "r²SCAN", "starting_structure": "a calculated one from the Materials Project"}, "ground_state": {"method": "r²SCAN", "program": "dft", "energy_above_hull_meV_per_atom": 0, "magnetic_order": "none"}, "notes_on_the_results": {"notes": ["The same calculation in plain r²SCAN gives 179.43 eV. Part of that difference is the core's own, and alike in all of the element's crystals."]}, "run_times": {"this_property": ["HSE06 single point (8 atoms, 180 k-points): 80 s on 16 vCPUs (AMD EPYC).", "HSE06 ΔSCF core-level binding energy from a ground state and a spin-polarised core-hole run (32 atoms, 45 k-points): 13 min on 32 vCPUs (AMD EPYC).", "r²SCAN single point (8 atoms, 180 k-points): 4 s on 4 vCPUs (AMD EPYC).", "r²SCAN ΔSCF core-level binding energy from a ground state and a spin-polarised core-hole run (32 atoms, 45 k-points): 75 s on 16 vCPUs (AMD EPYC).", "Together these used 7.4 vCPU-hours."]}}